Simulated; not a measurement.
{"material": "amorphous Ge₄₅Sb₁₈Se₃₇", "nominal_atomic_percent": {"Ge": 45.0, "Sb": 18.0, "Se": 37.0}, "how_its_cells_were_made": "A learned potential (a NEP) cooled 6 melts of about 100 atoms (starting temperature 1200 K) at 0.7 K/ps, under 0.3 GPa, and another, PET-MAD, annealed them. VASP, in r²SCAN+rVV10 without spin, then relaxed each glass's atoms and volume at 0 K. The melts were cooled under a load, which was chosen to bring six trial glasses near their measured densities. So fast a quench leaves more disorder than a real glass has, and the composition may really crystallise or unmix.", "cells": 6, "density": {"method": "The volume that VASP's r²SCAN+rVV10 gave after the learned potential's quench.", "known_error": "It was about 4% under the measured density in 32 chalcogenide glasses and films.", "g_per_cm3": 5.13}, "thermal_conductivity": {"method": "Calculated by the harmonic theory of Allen and Feldman, in r²SCAN+rVV10 without spin, by our plane-wave PAW DFT code. That relaxed each cell's atoms again at its volume, to 0.003 eV/Å, and found its force constants by perturbation theory, at 300 eV and Γ. They were interpolated to 4×4×4 wavevectors, with the long-ranged forces of the Born charges. Those forces are left out in cells 1, 2, 3, 4 and 5, where the filled and empty levels at that k-point, which may be a defect's, lie within 0.5 eV, and the levels there are smeared by 0.05 eV. A mode's diffusivity sums its couplings to the others by the heat flux, and we gave that sum's delta function a Gaussian's standard deviation of 0.4 to 0.41 meV, which is four spacings of the lower half of the modes. The modes have Bose–Einstein statistics, and the structure is frozen at every temperature. Anharmonicity, the long free paths of sound waves, any electrons' heat and a film's interfaces are left out.", "known_error": "It usually reads low, and it failed its check on changes. For about 35 chalcogenide glasses and films at room temperature, it gave a median of about 0.75 of the measured value, and 0.6 to 1.15 for eight in ten. Most bulk selenides read about 0.7, as did Ge₂Sb₂Te₅, the best-measured film, while one laboratory's films and two Te-rich glasses mostly read high. It followed the changes among bulk Ge–Ga–Se glasses, but among like tellurides it did worse than assuming none. Other temperatures are unchecked, and many such glasses soften or crystallise below 600 K.", "numerical_tests": "In tests on about ten chalcogenide cells, another k-point moved the value at 300 K by up to 4%, and the recommended 500 eV by about 1% at most. Leaving out the Born charges' forces lowered it by 2 to 6%. VASP's force constants, with our own sum, gave 7% more in one cell. Twice the atoms moved GeSe₂'s by −1 ± 3%.", "at_300_k_w_per_m_k": 0.194, "its_standard_error_over_the_cells": 0.005, "by_cell_at_300_k_w_per_m_k": {"1": 0.188, "2": 0.192, "3": 0.188, "4": 0.192, "5": 0.217, "6": 0.187}, "thermal_diffusivity_at_300_k_mm2_per_s": 0.133, "by_temperature_w_per_m_k": {"100 K": 0.174, "150 K": 0.186, "200 K": 0.19, "250 K": 0.193, "300 K": 0.194, "400 K": 0.195, "500 K": 0.196, "600 K": 0.196}}, "minimum_thermal_conductivity": {"method": "Cahill and Pohl's formula, for comparison, with the speeds of sound from Voigt's averages of VASP's r²SCAN+rVV10 elastic constants. For those a learned potential proposed how the ions follow a strain.", "known_error": "It reads high. For about 35 chalcogenides, the value at 300 K was a median 1.3 times the measured one, and 1.1 to 2.1 for eight in ten. Such cells' Young's moduli average about 14% under the measured ones, so the speeds are probably a little low.", "longitudinal_and_transverse_speeds_km_per_s": [2.96, 1.66], "at_300_k_w_per_m_k": 0.38, "at_high_temperature_w_per_m_k": 0.39}, "thermodynamics": {"method": "Our harmonic sums over the same r²SCAN+rVV10 modes of our DFT code, at constant volume.", "known_error": "They weren't checked against measurements. They leave out anharmonicity, expansion, the glass transition and the configurational entropy.", "heat_capacity_j_per_g_k": {"100 K": 0.21, "150 K": 0.25, "200 K": 0.268, "250 K": 0.278, "300 K": 0.284, "400 K": 0.29, "500 K": 0.292, "600 K": 0.294}, "vibrational_entropy_at_300_k_j_per_k_and_mole_of_atoms": 40.5, "zero_point_energy_mev_per_atom": 25.9}, "vibrations": {"method": "Our sums over the same harmonic r²SCAN+rVV10 modes and Allen–Feldman diffusivities of our DFT code, with the cells pooled. A participation ratio is 1 where all atoms share a mode's energy equally.", "known_error": "They weren't checked against measurements. In four cells of various glasses, VASP's wavenumbers agreed within about 5 cm⁻¹ (root mean square). So small a cell describes the lowest band poorly, and overstates a localised mode's participation ratio.", "columns": ["per cent of the modes", "their mean diffusivity in mm²/s", "per cent of the conductivity at 300 K", "their mean participation ratio at Γ", "per cent of the infrared intensity at Γ, by the Born charges of cell 6"], "by_wavenumber_per_cm": {"0 to 20": [1.1, 0.787, 6.9, 0.25, 0.3], "20 to 40": [6.3, 0.364, 18.2, 0.43, 1.5], "40 to 60": [10.7, 0.266, 22.3, 0.48, 4.3], "60 to 80": [12.4, 0.203, 19.7, 0.49, 5.3], "80 to 100": [11.0, 0.152, 12.9, 0.47, 9.2], "100 to 120": [7.4, 0.108, 6.2, 0.36, 4.3], "120 to 140": [5.0, 0.081, 3.1, 0.29, 9.1], "140 to 160": [5.9, 0.06, 2.7, 0.24, 9.8], "160 to 180": [5.8, 0.046, 2.0, 0.21, 8.3], "180 to 200": [6.7, 0.035, 1.7, 0.2, 10.0], "200 to 220": [6.3, 0.032, 1.4, 0.16, 10.4], "220 to 240": [7.1, 0.026, 1.3, 0.16, 10.5], "240 to 260": [6.4, 0.022, 1.0, 0.15, 6.5], "260 to 280": [5.2, 0.015, 0.5, 0.1, 5.7], "280 to 300": [2.2, 0.006, 0.1, 0.05, 4.7], "300 to 320": [0.4, 0.001, 0.0, 0.03, 0.0]}}, "run_times": ["r²SCAN+rVV10 relaxation, perturbation theory and Allen–Feldman sums in our DFT code, 5 runs (100 atoms): 623 to 1,103 s each on 16 vCPUs (AMD EPYC).", "r²SCAN+rVV10 relaxation, perturbation theory with a field and Allen–Feldman sums in our DFT code (100 atoms): 1,050 s on 16 vCPUs (AMD EPYC)."]}